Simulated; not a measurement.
{"formula": "Ba2RhZn3", "space_group": "Fmmm", "property": "relaxed structure and formation energy", "method": {"name": "r²SCAN", "program": "dft", "known_error": "On alloys and other crystals with few anions or none in our tests, it missed measured formation enthalpies by 0.05 eV per atom and volumes by 1.5% on average. Its competing phases and elements may have used any of our builds. Put on one zero, their energies agreed within 0.13 meV per atom in nine of ten, but about one magnetic run in fifty ended in another state."}, "notes": ["A learned potential took the relaxation's first steps, and DFT finished it. No distortion of lower symmetry was looked for, except any that an order of spins or orbitals brings, so the crystal may be unstable against one.", "The hull is built from a list of measured and predicted phases of these elements, in the same method. Most of those were relaxed by a learned potential and then loosely by DFT, which in a few left the potential's cell as it was.", "In our tests the cohesive energies of 22 transition metals missed by 0.4 eV per atom on average, and a compound carries its elements' errors in proportion.", "The states at the Fermi level are averaged over about 0.1 eV.", "A label such as Ba1 counts that element's sites, in the structure's order.", "The formation energy is relative to bcc Ba, fcc Rh and hcp Zn.", "Our list of phases has no other structure of this formula, so none was compared."], "structure": {"cell": {"a": 9.134, "b": 9.235, "c": 15.269}, "sites": [["Ba", "8f", 0.25, 0.25, 0.25], ["Ba", "8h", 0, 0.2435, 0], ["Rh", "8i", 0, 0, 0.1609], ["Zn", "8i", 0, 0, 0.3244], ["Zn", "16n", 0.2444, 0, 0.086]], "relaxed_in": "r²SCAN", "before_relaxation": {"source": "a calculated one from the Alexandria database", "space_group": "Fmmm", "cell": {"a": 9.241, "b": 9.262, "c": 15.508}, "sites": [["Ba", "8f", 0.25, 0.25, 0.25], ["Ba", "8h", 0, 0.2437, 0], ["Rh", "8i", 0, 0, 0.1611], ["Zn", "8i", 0, 0, 0.3249], ["Zn", "16n", 0.2442, 0, 0.0862]]}}, "values": {"formation_energy_eV_per_atom": -0.263, "energy_above_hull_meV_per_atom": 79, "cohesive_energy_eV_per_atom": 2.58, "band_gap_eV": 0.0, "states_at_fermi_level_per_eV_per_atom": 0.73, "unenhanced_sommerfeld_coefficient_mJ_per_K2_per_mol_of_atoms": 1.72, "density_g_per_cm3": 5.92, "volume_Å3_per_atom": 26.83, "magnetic_order": "none", "dimensions_of_bonding": 3, "is_polar": false, "nearest_neighbours_Å": {"Rh–Zn": 2.5, "Ba–Rh": 3.33, "Ba–Zn": 3.41}, "neighbours": {"Ba1": "8 Zn (4 at 3.41 and 4 at 3.44 Å) and 4 Rh at 3.52 Å", "Ba2": "2 Rh at 3.33 Å and 10 Zn (4 at 3.43 and 6 at 3.58 Å)", "Rh": "3 Zn (1 at 2.50 and 2 at 2.51 Å) and 6 Ba (2 at 3.33 and 4 at 3.52 Å)", "Zn1": "1 Rh at 2.50 Å, 2 Zn at 2.71 Å and 6 Ba (4 at 3.44 and 2 at 3.58 Å)", "Zn2": "1 Rh at 2.51 Å, 2 Zn at 2.63 and 2.71 Å and 6 Ba (2 at 3.41, 2 at 3.43 and 2 at 3.58 Å)"}, "lowest_mixture_of_other_formulas": [{"formula": "BaRhZn3", "space_group": "Imma", "share_of_atoms": 0.667, "formation_energy_eV_per_atom": -0.397, "structure_is_from": "OQMD"}, {"formula": "Ba2Zn", "space_group": "I4/mmm", "share_of_atoms": 0.2, "formation_energy_eV_per_atom": -0.149, "structure_is_from": "the Materials Project"}, {"formula": "Ba2RhZn", "space_group": "P6_3/mmc", "share_of_atoms": 0.133, "formation_energy_eV_per_atom": -0.351, "structure_is_from": "OQMD"}], "energy_above_that_mixture_meV_per_atom": 79}, "notes_on_the_results": {"notes": ["No lower state came from starting with parallel spins."]}, "run_times": {"relaxation_and_ground_state": ["The learned potential PET-MAD, first guess at the structure, which DFT may not use (12 atoms): 16 s on 4 vCPUs (AMD EPYC).", "r²SCAN single point, 2 runs (12 atoms): 11 s (128 k-points, light settings) and 24 s (32 k-points, spin-polarised) on 4 vCPUs (AMD EPYC).", "r²SCAN single point, 3 runs (12 atoms): from 6 s (128 k-points, spin-polarised, light settings) to 11 s (288 k-points) on 16 vCPUs (AMD EPYC), summing to 27 s.", "r²SCAN relaxation, 2 runs (12 atoms): 14 s (147 k-points, 6 steps) and 18 s (288 k-points, 4 steps) on 16 vCPUs (AMD EPYC).", "r²SCAN single point with band energies (12 atoms, 147 k-points, bands at 110 k-points): 18 s on 16 vCPUs (AMD EPYC).", "Together these used 24 vCPU-minutes."]}}